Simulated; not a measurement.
{"formula": "ScCu8Au3", "space_group": "P3m1", "property": "electric field gradients and quadrupole couplings", "method": {"name": "r²SCAN", "program": "dft", "known_error": "These runs use's own PAW data, which differ from the ground state's."}, "notes": ["The gradients are for atoms at rest. Vzz is the tensor's principal value of largest size. A coupling is the size of eQVzz/h, for the isotope's tabulated quadrupole moment Q (Stone, IAEA, INDC(NDS)-0833, 2021). A site's number counts its element's sites in the structure's order.", "Spin–orbit coupling is left out, which can move the gradients at and beside Au. In our tests it moved some heavy elements' by next to nothing, and Bi's in Bi₂Se₃ by over half."], "values": {"sites": {"Sc": {"Vzz_1e21_V_per_m2": -1.27, "asymmetry": 0.0, "isotope": "45Sc", "quadrupole_coupling_size_MHz": 6.78, "highest_NQR_line_MHz": 1.45}, "Cu1": {"Vzz_1e21_V_per_m2": -4.72, "asymmetry": 0.0, "isotope": "63Cu", "quadrupole_coupling_size_MHz": 25.1, "highest_NQR_line_MHz": 12.5}, "Cu2": {"Vzz_1e21_V_per_m2": -1.87, "asymmetry": 0.0, "isotope": "63Cu", "quadrupole_coupling_size_MHz": 9.96, "highest_NQR_line_MHz": 4.98}, "Cu3": {"Vzz_1e21_V_per_m2": -3.31, "asymmetry": 0.56, "isotope": "63Cu", "quadrupole_coupling_size_MHz": 17.6, "highest_NQR_line_MHz": 9.24}, "Cu4": {"Vzz_1e21_V_per_m2": -3.14, "asymmetry": 0.51, "isotope": "63Cu", "quadrupole_coupling_size_MHz": 16.7, "highest_NQR_line_MHz": 8.7}, "Au1": {"Vzz_1e21_V_per_m2": 3.4, "asymmetry": 0.0, "Vzz_axis": "along c (towards a neighbouring Sc)", "isotope": "197Au", "quadrupole_coupling_size_MHz": 45.0, "highest_NQR_line_MHz": 22.5}, "Au2": {"Vzz_1e21_V_per_m2": -5.15, "asymmetry": 0.0, "Vzz_axis": "along c (towards a neighbouring Au)", "isotope": "197Au", "quadrupole_coupling_size_MHz": 68.1, "highest_NQR_line_MHz": 34.0}, "Au3": {"Vzz_1e21_V_per_m2": 1.95, "asymmetry": 0.0, "Vzz_axis": "along c (towards a neighbouring Au)", "isotope": "197Au", "quadrupole_coupling_size_MHz": 25.8, "highest_NQR_line_MHz": 12.9}}}, "structure": {"cell": {"a": 4.885, "c": 7.898}, "sites": [["Sc", "1a", 0, 0, 0], ["Cu", "1b", "1/3", "2/3", 0.0621], ["Cu", "1b", "1/3", "2/3", 0.5635], ["Cu", "3d", 0.1646, 0.8354, 0.3141], ["Cu", "3d", 0.5024, 0.4976, 0.8089], ["Au", "1a", 0, 0, 0.6304], ["Au", "1c", "2/3", "1/3", 0.118], ["Au", "1c", "2/3", "1/3", 0.4967]], "relaxed_in": "r²SCAN", "starting_structure": "a calculated one from the Alexandria database"}, "ground_state": {"method": "r²SCAN", "program": "dft", "energy_above_hull_meV_per_atom": 80, "magnetic_order": "none"}, "notes_on_the_results": {"notes": ["By Löwdin's projections in the DFT code, Au1's d orbitals hold 9.73 electrons, and dxy + dx²−y² − (dxz + dyz)/2 − dz² is +0.03, with z along the axis of Vzz; Au2's d orbitals hold 9.69 electrons, and dxy + dx²−y² − (dxz + dyz)/2 − dz² is −0.01, with z along the axis of Vzz; Au3's d orbitals hold 9.76 electrons, and dxy + dx²−y² − (dxz + dyz)/2 − dz² is 0.00, with z along the axis of Vzz. These counts move charge from anions to cations, so they compare only between sites with like neighbours, and to about 0.03 electron. A positive imbalance makes Vzz more positive, but uneven p orbitals, which aren't counted, often outweigh it.", "The gradient at Au1, Au2 and Au3 is less sure than the known error says. Those of linear gold(I) were 11 to 38% too small, and those of square-planar gold(III) up to 1.9 mm/s off, most of all where the measured one is near zero.", "At Sc, Cu1, Cu2, Cu3 and Cu4, a coarser mesh of k-points may change the gradient by up to a quarter, or by 0.04 × 10²¹ V/m² where it is small."]}, "run_times": {"this_property": ["r²SCAN single point with electric field gradients (12 atoms, 1,352 k-points): 1.9 min on 4 vCPUs (Intel Xeon).", "r²SCAN single point with electric field gradients on a coarser k-mesh as a check (12 atoms, 700 k-points): 2.0 min on 4 vCPUs (Intel Xeon).", "r²SCAN single point (12 atoms, 700 k-points): 2.2 min on 4 vCPUs (Intel Xeon).", "Together these used 25 vCPU-minutes."]}}